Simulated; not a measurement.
{"formula": "ZnAlON", "space_group": "Pmc2_1", "property": "point defect", "of": {"defect": "N on O's site"}, "method": {"name": "r²SCAN supercell at one k-point, searched from several starting structures in PBEsol, relaxed in VASP, given its energies by single points in our DFT code, corrected for its size, and set against HSE06's band edges", "program": "VASP 6.6.1 for the supercells' structures, with our DFT code for their energies, our DFT code for the band edges and the permittivity, and pydefect 0.10.1 for the correction", "known_error": "This sort of defect wasn't checked systematically, but donors' levels deeper than 0.1 eV were 0.4 eV from measured ones on average, and anion vacancies' 0.6 eV; formation energies were 0.5 eV off for Schottky and Frenkel pairs, nearly all in halides, and a like calculation of neutral oxygen vacancies was 0.8 eV off. All those tests but the oxygen vacancies' had VASP's energies for the supercells, and not our DFT code's. The cells weren't relaxed again in our DFT code, which would usually change the energies only slightly. A capture's relaxation and emission peak are more sensitive to that."}, "notes": ["Charges from +1 to −1 were calculated, in a supercell of 64 atoms whose images lie 9.8 Å apart. There, at one mean-value k-point, away from Γ, VASP relaxed eight defect structures with PBEsol, and then, with r²SCAN, the best at each charge that the defect held. A relaxation stops, often at its first step in the second functional, once it is predicted to gain under 4 meV more in the first or 8 meV in the second, and that gain is counted. One that runs out of steps may have up to 50 meV left. The size correction (after Kumagai and Oba) uses a static permittivity of 8.4 to 10.0 by axis.", "The remaining notes are on the crystal's structure and ground state.", "The gap of an oxide of Zn, Cd, In or tetravalent Sn in r²SCAN is often half the real one."], "caution": "Some of these results are doubtful; see the notes after them.", "structure": {"cell": {"a": 3.146, "b": 5.514, "c": 5.084}, "sites": [["Zn", "2a", 0, 0.1504, 0], ["Al", "2b", 0.5, 0.3352, 0.4872], ["O", "2b", 0.5, 0.3609, 0.8456], ["N", "2a", 0, 0.1899, 0.3849]], "relaxed_in": "r²SCAN", "starting_structure": "a calculated one from the Open Quantum Materials Database"}, "values": {"host_band_gap_eV": 3.44, "stable_charges": [0, -1], "transition_levels": [{"charges": "0/-1", "above_valence_band_eV": 1.2, "below_conduction_band_eV": 2.24}], "formation_energy_with_fermi_level_at_valence_band_top_eV": {"0": 1.54, "-1": 2.73}, "formation_energy_with_fermi_level_in_mid_gap_eV": 1.01, "growth_for_these_energies": {"chemical_potentials_from_elements_at_0_K_eV": {"N": -0.16, "O": -3.52}, "in_equilibrium_with": ["elemental Zn", "solid AlN from the Materials Project", "solid ZnAl₂O₄ from the Materials Project"]}, "unpaired_electrons": {"0": 1, "-1": 0}, "capture_of_a_carrier": {"charge_before": 0, "captures": "electron", "zero_phonon_line_eV": 2.24, "relaxation_energy_eV": 0.45, "mean_phonon_energy_meV": 70, "huang_rhys_factor": null, "classical_barrier_to_nonradiative_capture_eV": null, "emission_peak_if_radiative_eV": 1.79, "emission_width_at_300_K_eV": 0.45}}, "ground_state": {"method": "r²SCAN", "program": "our DFT code", "energy_above_hull_meV_per_atom": 0, "magnetic_order": "none"}, "notes_on_the_results": {"notes": ["Aligned by the mean electrostatic potential, HSE06's valence-band top lies 0.74 eV below r²SCAN's, and its conduction-band bottom 0.20 eV above r²SCAN's, whose gap is 2.50 eV with the supercell's settings. Unless it is said below, a deep level stays put while those edges move, so its depth changes by that edge's shift.", "The formation energies and levels are from single points in our DFT code with r²SCAN, at the same k-point, on the structures that VASP relaxed: the perfect cell's and the defect's at charges of +1, 0 and −1, and also as the trapped hole distorts it. The elements' energies are our DFT code's too, as the chemical potentials are. The structures, the spins, the orbitals that decide which states count and the relaxation that follows a capture are VASP's. So are r²SCAN's own gap and band edges above.", "At a charge of −1, it has 2 Al at 1.82 Å and 2 Zn at 1.96 Å, where O had 2 Al at 1.83 Å and 2 Zn at 2.11 Å. At a charge of 0, with one unpaired electron and 38% of the atoms' spin on one N, it has 2 Al at 1.86 Å and 2 Zn at 2.02 Å, where O had 2 Al at 1.83 Å and 2 Zn at 2.11 Å.", "By these energies the crystal can't form from N₂ and O₂ at 1000 K and 1 bar (−1.03 eV for N and −1.10 eV for O), so the growth that needs the least of those gases is taken, whether or not it is the best.", "At a charge of 0 the defect can capture an electron from the conduction-band bottom, which frees 2.24 eV. The atoms then move, by 0.9 amu^½ Å in mass-weighted distance, and give 0.45 eV to phonons, so the emission peaks at 1.79 eV. Of that relaxation, 0.26 eV is the correction for the cell's size, mostly for the ions' polarisation beyond it. The motion and its forces are only those within the cell. By the forces that set off that motion, the phonons' mean energy is 70 meV. That makes the band 0.42 eV wide at half its height in the cold, and 0.45 eV at 300 K. The classical barrier to capture and the Huang–Rhys factor are too sensitive to the small forces that were left on the initial structure to be given. Any error in HSE06's gap passes into these energies. Stiff modes rule the phonons' mean energy, so a Huang–Rhys factor made from it would be a lower bound. In our tests in GaN, this method's emission peaks were 0.15 to 0.9 eV too low.", "With the Fermi level at the valence-band top, the formation energy is 2.64 eV at a charge of +1. By these runs that charge is never stable, and in a larger cell the defect may not keep it.", "With the Fermi level less than 0.71 eV below the conduction-band bottom its energy is below zero, so it would form until it had pushed the Fermi level back.", "Only the nearest neighbours are listed, so longer bonds may be left out. HSE06 often makes so wide a gap too narrow, by a few tenths of an eV or, in the widest, by over 2 eV, so levels may lie further from one edge or both than is given, and one just inside the true gap may be missed. The edges' error also passes into the formation energies of charged states, and of those with a shallow or localised carrier."]}, "run_times": {"this_property": ["Our DFT code, r²SCAN single point (8 atoms, 108 k-points): 6 s on 4 vCPUs (AMD EPYC).", "Our DFT code, HSE06 single point with band energies (8 atoms, 108 k-points, bands at 4 k-points): 34 s on 16 vCPUs (AMD EPYC).", "Our DFT code, r²SCAN single point with band energies (8 atoms, 250 k-points, bands at 4 k-points): 9 s on 4 vCPUs (AMD EPYC).", "Our DFT code, r²SCAN DFPT Γ-point phonons, permittivity and Born charges with their ground state (8 atoms, 168 k-points, further k-points of its own for the field's response): 18 s on 16 vCPUs (AMD EPYC).", "pydefect, finite-size charge corrections, 15 runs: 2 to 4 s each on 4 vCPUs (AMD EPYC), summing to 39 s.", "Our DFT code, r²SCAN single point, 5 runs (64 atoms, 1 k-point): from 19 s (charged cell) to 74 s (spin-polarised) on 4 vCPUs (Intel Xeon), summing to 3.1 min.", "Our DFT code, r²SCAN single point with band energies (8 atoms, 250 k-points, bands at 18 k-points): 13 s on 4 vCPUs (Intel Xeon).", "Its runs, timed or not, include those on the perfect crystal, and any on an element, but not those behind its hull of competing phases."]}}